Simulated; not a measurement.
{"material": "amorphous SiO₂/largely crystalline HfO₂ with an oxide layer of 75% Al and 25% Pb", "family": "dipole layers between amorphous silica and largely crystalline hafnia", "design": {"dopant": "Pb", "codopant": "Al", "share": 75}, "added_cations_1e14_per_cm2": {"Al": 5.44, "Pb": 1.81}, "method": "Learned potentials made this structure. NEP89 quenched the two films, and PET-MAD relaxed them, and then, with every mass set to 25 u, melted the middle of the stack at 5000 K, held it at 3200 K for 4.5 ps, cooled it to 1400 K in 9 ps and then to 100 K, and relaxed it. r²SCAN at 500 eV (PAW, Γ point, dipole correction) then relaxed it for up to 12 steps, towards 0.12 eV/Å. Atoms tagged 0 stayed where the potentials put them, and those tagged 2 moved as one body. The undoped stacks' and crystalline oxides' values were calculated beforehand in the DFT code, with the same PAW files. A threshold shift is the vacuum step of a blank, which is the same stack with a layer of HfO₂, less this stack's.", "check_against_measurements": "This method missed its check: for six elements, differences between mean shifts were 0.32 V off, where 0.25 was allowed and predicting no change gives 0.44. That supports a large change's direction, and not its size. The other quantities are unchecked. Measured with Al alone, in other stacks: +40 mV for each 10¹⁴/cm² (Suarez-Segovia et al., IEEE Electron Device Letters), and +0.12 V for 0.56 nm of its oxide (Zheng et al., IEEE Transactions on Electron Devices, 2022). No measured shift was compared for Pb.", "limits": "There is no silicon channel, gate metal or fixed charge, and the layer was put at the interface by hand. The potentials have no explicit long-range electrostatics. PET-MAD's energies favour large dipoles more than r²SCAN's do, so it probably exaggerates differences between layers. The slab's free faces can set its gap. The melt's height is fixed by an assumed volume for each oxide, which the added thickness mostly repeats.", "note": "This is one small glass. Its step scatters from glass to glass by 0.6 to 1.2 V, depending on the layer, so only the mean of many is a prediction. A state's shares are as the DFT code divides it among the atoms, and another division would give other shares.", "zero_of_the_shifts": "The blank only adds HfO₂ to HfO₂, which should shift nothing, yet its vacuum step lies 0.26 ± 0.05 V from that of the stack with no layer, for an unknown cause. So the zero of these shifts is unsure by about that much, and those from the blank were mostly more negative than the measured ones. This layer's mean shift is negative from the blank and positive from the stack with no layer, so the calculation doesn't show which way it moves a threshold.", "threshold_shift_of_all_cells_V": {"mean": -0.208, "standard_error": 0.081, "cells": 128, "mean_from_the_stack_with_no_layer": 0.057}, "r2SCAN": {"vacuum_step_hafnia_less_silica_eV": 0.108, "slab_gap_eV": 3.075, "highest_filled_state_shares": {"O": 0.96, "Si": 0.0, "Hf": 0.04, "Al": 0.0, "Pb": 0.0}, "lowest_empty_state_shares": {"O": 0.4, "Si": 0.03, "Hf": 0.0, "Al": 0.01, "Pb": 0.57}, "threshold_shift_V": -1.696, "largest_force_left_eV_per_angstrom": 0.197, "dopants": {"Al": {"effective_coordination_number": 4.25, "oxygen_bond_angstrom": 1.805, "share_of_its_oxygens_on_Si": 0.5, "share_of_its_oxygens_on_Hf": 0.45}, "Pb": {"effective_coordination_number": 2.99, "oxygen_bond_angstrom": 2.362, "share_of_its_oxygens_on_Si": 0.75, "share_of_its_oxygens_on_Hf": 0.62}}, "Si_O_Si_bridges": 41, "oxygens_on_one_Si": 14, "O_O_bonds": 0}, "structure_from_the_learned_potentials": {"cell_angstrom": [10.5, 10.5, 29.0], "elements": "O Si O O Si O O O O O O O Si Si O O Si Si O O Si O O O O O O Si Si O Si Si O Si Si Si O Si O O O Si Si O O O O O Si Si O O Si Si O O O O O O Si O O O O Si O O O O Si O O O O Hf O O Hf O O O O O O O Hf O O O O O O Hf O O O O Hf O O O Hf Hf O O Hf Hf O O O O O O O O Hf O Hf O Hf Hf O Hf O Hf O Hf O Hf Hf O Hf O O Hf O Hf Hf O O Hf O Hf O O Al O O O O O O O Pb Al Al Al O Al O Al Pb", "tags": "1110101000100111000001001001111110110001010111110001001000010100101100101222221122111122212121221122121111222111111212221222212121112121222112111111111111111111111", "positions_angstrom": [[2.283, 4.983, 10.439], [2.581, 10.325, 14.228], [9.542, 1.144, 12.016], [10.174, 3.996, 5.408], [5.376, 2.597, 11.372], [6.128, 1.006, 5.886], [5.455, 1.418, 10.236], [4.032, 7.667, 8.509], [0.287, 7.834, 7.724], [8.171, 8.088, 8.073], [4.474, 2.323, 12.663], [9.475, 1.37, 5.799], [5.433, 10.312, 6.78], [3.25, 3.851, 9.705], [9.787, 8.602, 10.047], [7.237, 0.121, 12.391], [9.619, 8.668, 8.474], [2.504, 10.096, 7.042], [2.319, 4.42, 5.786], [2.261, 8.677, 6.24], [0.765, 8.012, 6.179], [6.97, 7.034, 10.154], [1.303, 0.606, 6.669], [10.314, 9.224, 5.569], [0.108, 6.406, 11.313], [5.412, 8.695, 6.463], [7.575, 3.194, 5.71], [0.716, 4.038, 14.203], [4.245, 8.72, 12.308], [4.685, 3.831, 10.502], [6.756, 7.188, 11.73], [7.941, 1.297, 11.601], [10.323, 4.114, 10.017], [4.936, 7.294, 7.205], [4.82, 6.099, 13.496], [0.82, 4.966, 11.112], [6.409, 2.52, 8.012], [6.594, 1.3, 9.073], [6.242, 6.45, 7.652], [2.457, 2.457, 9.793], [8.523, 5.543, 8.632], [0.46, 7.96, 10.992], [10.264, 0.127, 6.453], [7.992, 1.167, 9.906], [0.847, 4.313, 12.593], [3.186, 0.946, 15.286], [5.876, 8.536, 12.21], [6.563, 9.002, 14.991], [9.132, 2.937, 6.116], [0.816, 5.0, 6.04], [6.099, 10.469, 8.263], [3.822, 7.322, 13.011], [6.217, 2.586, 6.387], [9.75, 4.507, 8.506], [3.715, 9.988, 13.123], [9.269, 3.171, 7.72], [0.504, 5.069, 7.638], [4.152, 6.164, 6.329], [0.719, 6.55, 5.476], [3.894, 8.981, 10.766], [3.755, 4.588, 6.559], [5.781, 6.42, 14.78], [2.544, 9.824, 8.634], [3.454, 4.271, 8.123], [1.782, 7.791, 10.066], [7.463, 6.754, 8.645], [3.933, 4.832, 13.74], [7.015, 2.679, 11.795], [3.888, 0.28, 6.639], [4.923, 3.544, 6.061], [3.074, 8.53, 9.484], [9.679, 10.195, 7.916], [1.113, 2.423, 19.322], [2.756, 2.401, 21.572], [0.03, 2.392, 21.767], [4.16, 7.642, 22.062], [2.788, 0.644, 23.523], [8.04, 0.644, 23.523], [3.038, 2.439, 19.426], [9.33, 9.866, 17.736], [0.024, 5.889, 21.771], [8.034, 4.143, 23.538], [4.097, 4.133, 19.868], [4.938, 2.788, 15.492], [3.083, 2.385, 17.372], [0.99, 7.749, 17.254], [9.407, 4.139, 22.062], [2.784, 4.141, 23.533], [0.349, 0.637, 23.582], [1.206, 0.509, 13.758], [2.747, 5.886, 21.575], [8.019, 7.612, 12.635], [7.997, 5.887, 21.577], [8.084, 5.881, 19.36], [8.007, 2.403, 21.577], [0.03, 9.387, 21.763], [7.486, 4.053, 16.046], [3.993, 0.703, 19.891], [1.498, 2.392, 23.154], [8.037, 7.64, 23.528], [2.39, 5.489, 18.198], [5.595, 7.647, 23.592], [6.069, 7.263, 16.634], [8.22, 9.482, 16.034], [9.828, 3.239, 14.402], [0.311, 1.914, 16.526], [4.16, 4.143, 22.062], [6.749, 2.395, 23.159], [5.276, 9.392, 21.77], [7.359, 4.085, 19.705], [1.64, 10.428, 17.988], [8.791, 2.292, 18.055], [8.987, 7.667, 19.91], [4.29, 7.782, 19.897], [6.769, 9.021, 17.834], [0.345, 7.64, 23.587], [0.739, 5.866, 17.248], [5.6, 0.643, 23.585], [9.412, 7.638, 22.059], [5.593, 4.143, 23.591], [5.003, 9.58, 19.063], [4.166, 0.645, 22.058], [2.785, 7.64, 23.53], [6.744, 5.892, 23.162], [5.281, 2.396, 21.769], [8.827, 2.553, 16.02], [5.273, 5.895, 21.776], [2.514, 8.955, 17.027], [2.754, 9.39, 21.574], [4.193, 5.953, 18.858], [8.213, 9.429, 19.357], [7.865, 0.936, 15.752], [1.496, 9.387, 23.154], [6.436, 6.605, 18.632], [8.006, 9.39, 21.575], [0.059, 1.047, 18.398], [0.342, 4.139, 23.588], [9.417, 0.639, 22.057], [6.747, 9.392, 23.156], [5.844, 2.372, 17.838], [8.106, 7.279, 16.265], [1.493, 5.887, 23.158], [6.597, 0.223, 19.664], [7.346, 2.173, 19.388], [9.198, 0.654, 19.956], [4.186, 7.785, 17.406], [7.36, 9.192, 13.368], [4.355, 10.352, 17.354], [5.942, 5.906, 12.284], [2.324, 9.006, 15.108], [5.099, 5.279, 17.127], [2.085, 3.176, 14.646], [9.628, 5.362, 18.236], [9.063, 9.565, 14.162], [8.249, 5.829, 14.508], [1.968, 2.034, 16.03], [10.264, 10.305, 13.06], [4.542, 1.498, 16.728], [0.558, 8.992, 12.184], [5.863, 3.782, 16.656], [0.629, 5.259, 15.292], [3.915, 3.151, 14.074], [0.542, 1.491, 9.914]]}, "structure_after_r2SCAN": {"cell_angstrom": [10.5, 10.5, 29.0], "elements": "O Si O O Si O O O O O O O Si Si O O Si Si O O Si O O O O O O Si Si O Si Si O Si Si Si O Si O O O Si Si O O O O O Si Si O O Si Si O O O O O O Si O O O O Si O O O O Si O O O O Hf O O Hf O O O O O O O Hf O O O O O O Hf O O O O Hf O O O Hf Hf O O Hf Hf O O O O O O O O Hf O Hf O Hf Hf O Hf O Hf O Hf O Hf Hf O Hf O O Hf O Hf Hf O O Hf O Hf O O Al O O O O O O O Pb Al Al Al O Al O Al Pb", "tags": "1110101000100111000001001001111110110001010111110001001000010100101100101222221122111122212121221122121111222111111212221222212121112121222112111111111111111111111", "positions_angstrom": [[2.336, 5.087, 10.352], [2.792, 10.598, 14.03], [9.634, 1.254, 11.923], [10.174, 3.996, 5.408], [5.456, 2.702, 11.334], [6.128, 1.006, 5.886], [5.482, 1.47, 10.245], [4.032, 7.667, 8.509], [0.287, 7.834, 7.724], [8.171, 8.088, 8.073], [4.572, 2.485, 12.635], [9.475, 1.37, 5.799], [5.433, 10.312, 6.78], [3.307, 3.915, 9.714], [9.803, 8.605, 10.044], [7.323, 0.253, 12.351], [9.619, 8.668, 8.474], [2.504, 10.096, 7.042], [2.319, 4.42, 5.786], [2.261, 8.677, 6.24], [0.765, 8.012, 6.179], [6.996, 7.073, 10.14], [1.303, 0.606, 6.669], [10.314, 9.224, 5.569], [0.151, 6.452, 11.327], [5.412, 8.695, 6.463], [7.575, 3.194, 5.71], [0.881, 4.203, 14.146], [4.359, 8.846, 12.23], [4.774, 3.924, 10.441], [6.829, 7.279, 11.714], [8.023, 1.403, 11.531], [10.368, 4.162, 10.009], [4.936, 7.294, 7.205], [4.891, 6.237, 13.474], [0.894, 5.032, 11.068], [6.409, 2.52, 8.012], [6.594, 1.3, 9.073], [6.242, 6.45, 7.652], [2.536, 2.518, 9.901], [8.523, 5.543, 8.632], [0.49, 8.006, 10.992], [10.264, 0.127, 6.453], [8.021, 1.194, 9.853], [1.061, 4.38, 12.524], [3.432, 1.253, 15.023], [5.986, 8.656, 12.148], [6.704, 9.19, 14.932], [9.132, 2.937, 6.116], [0.816, 5.0, 6.04], [6.099, 10.469, 8.263], [3.911, 7.478, 12.968], [6.217, 2.586, 6.387], [9.75, 4.507, 8.506], [3.875, 10.208, 12.902], [9.269, 3.171, 7.72], [0.504, 5.069, 7.638], [4.152, 6.164, 6.329], [0.719, 6.55, 5.476], [3.992, 9.02, 10.686], [3.755, 4.588, 6.559], [5.873, 6.635, 14.702], [2.544, 9.824, 8.634], [3.454, 4.271, 8.123], [1.814, 7.821, 10.077], [7.463, 6.754, 8.645], [4.002, 4.972, 13.725], [7.106, 2.788, 11.69], [3.888, 0.28, 6.639], [4.923, 3.544, 6.061], [3.097, 8.543, 9.477], [9.679, 10.195, 7.916], [1.374, 2.47, 19.205], [2.999, 2.71, 21.415], [0.274, 2.702, 21.609], [4.403, 7.951, 21.905], [3.032, 0.953, 23.366], [8.283, 0.954, 23.366], [3.283, 2.72, 19.283], [9.569, 10.115, 17.609], [0.267, 6.198, 21.614], [8.277, 4.452, 23.38], [4.342, 4.428, 19.728], [5.179, 3.06, 15.393], [3.304, 2.646, 17.236], [1.294, 8.071, 17.162], [9.65, 4.448, 21.905], [3.027, 4.45, 23.375], [0.593, 0.947, 23.424], [1.356, 0.684, 13.602], [2.991, 6.196, 21.418], [8.119, 7.74, 12.565], [8.241, 6.196, 21.419], [8.32, 6.198, 19.201], [8.25, 2.712, 21.419], [0.274, 9.696, 21.606], [7.663, 4.39, 15.976], [4.208, 0.989, 19.715], [1.741, 2.701, 22.997], [8.28, 7.949, 23.37], [2.597, 5.746, 18.068], [5.839, 7.956, 23.435], [6.247, 7.512, 16.497], [8.379, 9.728, 15.965], [9.919, 3.51, 14.251], [0.415, 2.522, 16.466], [4.403, 4.452, 21.904], [6.992, 2.704, 23.002], [5.52, 9.701, 21.613], [7.62, 4.399, 19.544], [1.73, 11.006, 17.097], [8.918, 2.546, 17.927], [9.214, 7.976, 19.762], [4.52, 8.09, 19.758], [6.988, 9.328, 17.701], [0.589, 7.95, 23.43], [0.987, 6.173, 17.092], [5.843, 0.952, 23.427], [9.655, 7.947, 21.902], [5.836, 4.452, 23.434], [5.232, 9.854, 18.894], [4.409, 0.954, 21.901], [3.028, 7.949, 23.372], [6.987, 6.202, 23.005], [5.524, 2.705, 21.612], [8.944, 2.86, 15.882], [5.517, 6.204, 21.618], [2.763, 9.293, 16.781], [2.998, 9.7, 21.416], [4.39, 6.248, 18.76], [8.427, 9.733, 19.246], [8.077, 1.178, 15.628], [1.74, 9.697, 22.997], [6.648, 6.898, 18.51], [8.25, 9.7, 21.418], [0.153, 1.385, 18.167], [0.586, 4.448, 23.431], [9.66, 0.949, 21.9], [6.99, 9.701, 22.999], [6.027, 2.678, 17.748], [8.319, 7.531, 16.174], [1.736, 6.196, 23.001], [6.802, 0.519, 19.53], [7.516, 2.48, 19.306], [9.413, 0.95, 19.804], [4.423, 8.121, 17.272], [7.478, 9.324, 13.307], [4.533, 10.652, 17.2], [5.996, 6.014, 12.254], [2.606, 9.243, 14.888], [5.269, 5.562, 17.046], [2.18, 3.307, 14.639], [9.901, 5.68, 18.102], [9.191, 9.714, 14.072], [8.569, 6.091, 14.455], [2.082, 2.066, 16.043], [10.391, 10.444, 12.988], [4.768, 1.803, 16.62], [0.631, 9.095, 12.129], [6.038, 4.09, 16.56], [0.797, 5.513, 15.142], [3.985, 3.267, 14.07], [0.648, 1.527, 9.905]]}, "run_times": ["melt and quench of 2 cells with the learned potential PET-MAD, 64 runs (163 atoms): 2,264 to 5,360 s each on 4 vCPUs (AMD EPYC, Intel Xeon).", "r²SCAN relaxation, 128 runs (163 atoms): 98 to 851 s each on 16 vCPUs (AMD EPYC, Intel Xeon).", "HSE06 single point, 4 runs (163 atoms): 408 to 839 s each on 16 vCPUs (AMD EPYC, Intel Xeon)."]}